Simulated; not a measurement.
{"formula": "LaNiCuSn2", "space_group": "P4/nmm", "property": "optical response and colour of a metal", "method": {"name": "r²SCAN", "program": "dft", "known_error": "In our tests on 21 metals, its reflectance near 633 nm missed the measured one by 4 percentage points in the median, but by 19 to 28 in copper, TiN and AuAl₂, and in an earlier test by 38 in VN."}, "notes": ["The spectrum is that of independent particles, without local fields or spin–orbit coupling. The free electrons' damping isn't calculated, but taken as 0.1 eV. The transitions between bands are smeared by 0.1 eV, and their lifetimes, which would smooth peaks and dips, are left out.", "A reflectance is a flat surface's at normal incidence, and the colour is that of its mirror reflection in daylight. They and ε are means over polarisations. The film is free-standing and has that mean ε, and the sunlight is AM1.5G. The sphere is far smaller than the wavelength, and a value for a range is a mean over photon energy. The dip is the lowest clear local minimum from 390 to 750 nm, and its place is only rough.", "r²SCAN puts the filled d bands of Cu too high, so any transitions from them begin too low, in a true metal by some tenths of an eV. r²SCAN misplaces the f levels of La, so the transitions from or to them are unreliable.", "The lowest plasmon is taken as the first energy at which ε₁ rises through zero with an ε₂ under 2, or under 5 if that zero is sharp. The strongest peak of energy loss can lie far higher. Over 8 eV ε₁ often grazes zero, so the plasmon can be many eV wide, and another zero could have counted. Its energy hasn't been tested against measurement."], "values": {"unscreened_plasma_energy_of_free_electrons_eV": 4.32, "least_unscreened_plasma_energy_over_polarisations_eV": 3.36, "polarisation_of_plasmon_and_onset": "across c", "lowest_plasmon_eV": 13.02, "interband_onset_eV": null, "reflectance_percent": {"450 nm": 43, "550 nm": 51, "633 nm": 55, "650 nm": 55}, "permittivity_at_633_nm": {"ε1": -4.2, "ε2": 16}, "dip_in_reflectance": {"wavelength_nm": 420, "reflectance_percent": 42}, "interband_ε2": {"0.5 eV": 71, "0.75 eV": 32, "1 eV": 20, "1.25 eV": 24, "1.5 eV": 22, "2 eV": 15, "3 eV": 11, "5 eV": 8.6}, "plasmonic_quality_−ε1/ε2_at_633_nm": 0.27, "colour_CIELAB": {"L*": 77, "a*": 1, "b*": 8, "C*": 8}, "sunlight_absorbed_by_an_opaque_piece_percent": 42, "daylight_through_a_10_nm_film_percent": 33, "width_of_hyperbolic_range_eV": 0.0, "absorption_of_a_small_sphere_in_water_um2_per_um3": {"400 to 700 nm": 19, "700 to 1350 nm": 6.8}, "mean_interband_ε2_from_800_to_2500_nm": 29}, "structure": {"origin_choice": 2, "cell": {"a": 4.48, "c": 10.449}, "sites": [["La", "2c", 0.25, 0.25, 0.2335], ["Ni", "2a", 0.75, 0.25, 0], ["Cu", "2c", 0.25, 0.25, 0.6375], ["Sn", "2b", 0.75, 0.25, 0.5], ["Sn", "2c", 0.25, 0.25, 0.8838]], "relaxed_in": "r²SCAN", "starting_structure": "a calculated one from the Open Quantum Materials Database"}, "ground_state": {"method": "r²SCAN", "program": "dft", "energy_above_hull_meV_per_atom": 44, "magnetic_order": "none"}, "notes_on_the_results": {"notes": ["The free electrons' plasma energy is 4.32 eV (4.7 across c and 3.4 along c). The plasmon is given for light polarised across c, where the crystal conducts best. That polarisation's ε₁ first rises through zero at 2.88 eV, but with an ε₂ of 10 that is too damped to count as a plasmon. The lowest zero that is sharp, or has little loss, is the plasmon at 13.02 eV.", "For light polarised across c, the ε₂ of the transitions between bands is already over 1 at 0.3 eV, the lowest energy that is looked at, so no onset is given. A clear window, in which it stays under 1 just above the plasmon, is looked for only where the plasmon lies under 5 eV.", "At 633 nm, by axis, ε is −8.7 + 18i across c and 4.7 + 12i along c. Depending on the polarisation, it reflects 63% across c and 40% along c, a contrast of 23 points.", "The absorption of a small sphere of it in water has no strong, clear peak between 0.5 and 5 eV, but rises to 62 μm² per μm³ by 5 eV. The sphere's plasmon needs ε₁ near −3.5 and a small ε₂.", "From 1.52 eV to 2.87 eV, ε₁ is negative for one polarisation and positive for another, and that is the widest of several such stretches. But to count as hyperbolic it has to be larger in size than ε₂ in both, and no such range is 0.05 eV wide. Within that stretch it comes nearest at 2.04 eV, where ε is −8.0 + 15i across c and 5.2 + 12i along c.", "The remaining notes are on the crystal's structure and ground state.", "The crystal lies 44 meV per atom above another structure of this formula, one from OQMD in space group P4/nmm too but with its atoms arranged differently."]}, "run_times": {"this_property": ["r²SCAN single point with independent-particle optics (10 atoms, 294 k-points, 147-point k-mesh for the optics, 172 bands, k·p interpolation between the k-points): 2.4 min on 4 vCPUs (Intel Xeon)."]}}